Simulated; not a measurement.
{"title": "Diffusion of Pd through V₂AlC, by Al vacancies", "series": ["Guests in V₂AlC, on the Al site", "Pd in conducting carbides, on a metal's site"], "method": "Plane-wave PAW DFT in our DFT code, in a neutral periodic cell of the ideal crystal, of fixed size, at 0 K, with no zero-point energy or spin–orbit coupling. The learned potential PET-OMat-S 1.0 proposed starting structures, and gives none of the values. r²SCAN relaxed them with quicker settings: a 2×2×2 k-mesh, a smearing of 0.2 eV, coarser grids, larger cores for a host's late metals, and plane waves that fade out around 390 eV. r²SCAN's energies are single points at those structures, on a 6×6×5 mesh (interpolated from a coarser one) with that cutoff at 390 eV and a search for lower electronic and magnetic states, and are extrapolated from a smearing of 0.1 eV to none. PBEsol, RPBE and optB86b-vdW gave single points on the coarse mesh, with spin only where r²SCAN has moments and with those structures stretched to each one's own lattice, and take r²SCAN's correction for the mesh.", "search": "The potential found 10 forms and tried 43 paths between them. r²SCAN then made 10 relaxations, screened the saddles that could matter by single points, and made 3 climbing-image elastic bands, from bent starts. No saddle's vibrations were calculated. The search allows one vacancy, within 5.7 Å of the guest, and at most one host atom on a wrong site, so it leaves out clusters of vacancies. This is diffusion through the perfect lattice, while in a real film grain boundaries are often much faster.", "definitions": "The migration barrier is the highest saddle of the lowest path found on which the guest can travel without end, over the defect's lowest form. The pair has to travel as a whole, so the vacancy must also get round the guest, or leave it and come back. A binding energy is positive where the two attract. The activation energies are the highest saddle over the lone guest on its site, with and without the cost of making the vacancy, and hold at low temperature while few guests are paired. But where a vacancy costs less than the binding energy, most guests on these sites are paired in equilibrium, so the one with equilibrium vacancies counts from the pair, and equals the migration barrier. Clusters aren't allowed for. A guest that prefers another sort of site has to pay that difference too. A removed host atom joins its own pure element (body-centred cubic V; face-centred cubic Al; diamond), so energies for different sites aren't for one equilibrium. A relaxation volume is by how much the defect would swell the crystal at a fixed shape (which the bulk modulus also assumes), and directions are on the conventional cell's three axes.", "known_errors": "Against measurements, the main method's activation energies with equilibrium vacancies, taken at a pure element's chemical potential or midway between the two and not at these records' narrower limits, were 51% off on average (2.25 eV, and at worst 101% too high, for Mo in MoSi₂) for 10 cases in TiC, ZrC, NbC, NiAl, MoSi₂, TiSi₂, CoSi₂ and TiN, and 9 were too high. That misses our mark for the values. The other functionals erred alike. The cell's size and the search's limits explain a part. The rest, which wasn't tested, is probably that real samples are off stoichiometry, and diffuse by clusters of defects or along boundaries. So diffusion in a real film may be many decades faster. The barrier wasn't checked apart from the other terms. In tests, a final mesh 1.6 times as dense moved 9 barriers by 0.01 eV on average (0.4% of their size, and 0.03 eV at most), and 21 vacancies' formation energies by 0.03 eV on average (1.4% of their size, and 0.13 eV at most). Cells of twice the size moved 14 barriers by 0.09 eV on average (3.0% of their size, and 0.39 eV at most), and 12 vacancies' formation energies by 0.07 eV on average (2.3% of their size, and 0.29 eV at most). VASP in our DFT code's place moved 7 barriers by 0.01 eV on average (0.3% of their size, and 0.02 eV at most), and 4 vacancies' formation energies by 0.01 eV on average (0.3% of their size, and 0.02 eV at most). The search can miss a lower path or form. Of 53 routes that a test searched again, twice as hard and with other potentials, 4 ended with a saddle or a resting form over 0.1 eV lower, and 2 with one that much higher, by up to 23% of the barrier. Binding energies are less sure in proportion. The denser mesh moved 7 of them by 0.03 eV on average (9% of their size, and 0.06 eV at most), and the larger cells moved 10 by 0.04 eV (10%, and 0.14 eV at most).", "host": {"name": "V₂AlC", "structure": "layered MAX phase", "space_group": "P6_3/mmc (194)", "r²SCAN lattice constants, Å": [2.886, 2.886, 13.119], "r²SCAN bulk modulus, GPa": 185, "supercell": "128 sites, at least 11.54 Å from their images", "formation energy, eV per atom": {"r²SCAN": -0.62, "PBEsol": -0.58, "RPBE": -0.56, "optB86b-vdW": -0.57}}, "values": {"migration barrier, eV": {"r²SCAN": 0.92, "PBEsol": 0.92, "RPBE": 0.82, "optB86b-vdW": 0.85}, "vacancy's formation energy, eV": {"against pure Al": {"r²SCAN": 2.98, "PBEsol": 2.94, "RPBE": 2.66, "optB86b-vdW": 2.86}}, "activation energy with equilibrium vacancies, eV": {"against pure Al": {"r²SCAN": 4.0, "PBEsol": 3.97, "RPBE": 3.58, "optB86b-vdW": 3.81}}, "binding energy of the lowest pair, eV": {"r²SCAN": -0.11, "PBEsol": -0.1, "RPBE": -0.1, "optB86b-vdW": -0.1}, "activation energy at a fixed concentration of vacancies, eV": {"r²SCAN": 1.02, "PBEsol": 1.02, "RPBE": 0.92, "optB86b-vdW": 0.95}, "r²SCAN binding energy of a pair 5.0 Å apart, eV": -0.11, "the path's highest hop that moves the guest": {"in which": "the guest moves 3.0 Å", "its top over the lowest pair, eV": {"r²SCAN": 0.92, "PBEsol": 0.92, "RPBE": 0.82, "optB86b-vdW": 0.85}}, "directions": "That barrier is for travel within the (0 0 1) plane or any equivalent. No way in all three dimensions was established. A vacancy that goes further than 5.7 Å from the guest wasn't tried, and might open more directions at that barrier.", "agreement": "r²SCAN, PBEsol, RPBE and optB86b-vdW put the migration barrier from 0.82 to 0.92 eV, a spread of 11% of r²SCAN's value."}, "rates": {"about": "Each is log₁₀ of a rate in s⁻¹, as ν exp(−E/kT) with that functional's energy. ν is 2.1 THz, the frequency in a sine-shaped well of the limiting hop's r²SCAN height, length and mass. That leaves out the entropy and the number of equivalent hops, which can add two or more decades, and an error of 0.1 eV is 0.75 decades at 400 °C.", "one pair's passages over the highest saddle": {"100 °C": {"r²SCAN": -0.0, "PBEsol": -0.2, "RPBE": 1.2, "optB86b-vdW": 0.8}, "400 °C": {"r²SCAN": 5.5, "PBEsol": 5.4, "RPBE": 6.2, "optB86b-vdW": 6.0}, "800 °C": {"r²SCAN": 8.0, "PBEsol": 8.0, "RPBE": 8.5, "optB86b-vdW": 8.3}}}, "the lowest form, in r²SCAN": {"form": "The guest is on a site of Al, 0.01 Å from its centre. Empty site: Al (5.0 Å from the guest).", "guest's nearest atoms' distances, Å": {"V": [2.75, 2.75, 2.76, 2.76, 2.77, 2.77], "Al": [2.78, 2.79, 2.82, 2.82, 2.83, 2.84]}, "guest's moment, μB": 0.0, "relaxation volume, Å³": 1.3, "atoms around the guest (x y z from it, Å)": "V 1.43 0.82 2.20; V 1.43 0.82 -2.20; V -1.45 0.82 2.20; V -1.45 0.82 -2.20; V -0.01 -1.67 2.20; V -0.01 -1.67 -2.20; Al -1.39 2.41 0.00; Al 1.39 -2.42 0.00; Al -2.82 -0.01 0.00; Al -1.41 -2.44 0.00; Al 1.45 2.43 0.00; Al 2.84 0.03 0.00"}, "the highest saddle, in r²SCAN": {"on a hop in which": "the guest moves 3.0 Å", "guest's nearest atoms' distances, Å": {"Al": [2.4, 2.65], "V": [2.49, 2.49, 2.95, 2.95, 2.95, 2.95]}, "guest's moment, μB": 0.0, "relaxation volume, Å³": 1.9, "atoms around the guest (x y z from it, Å)": "Al 0.00 -2.40 0.00; V 0.00 1.10 -2.23; V 0.00 1.10 2.24; Al 0.00 2.65 0.00; V 1.42 -1.42 -2.16; V -1.42 -1.42 -2.16; V 1.42 -1.42 2.16; V -1.42 -1.42 2.16; C 0.00 -0.58 -3.30; C 0.00 -0.58 3.30"}, "path": {"about": "Energies here are r²SCAN's with the quicker settings, over form A, which is the lowest with the final ones. These hops can be repeated without end, and each round advances the guest by 2.5 Å along [1 2 0] on average.", "forms": {"A": {"energy, eV": 0.0, "form": "The guest is on a site of Al, 0.01 Å from its centre. Empty site: Al (5.0 Å from the guest)."}, "B": {"energy, eV": 0.02, "form": "The guest is on a site of Al, 0.07 Å from its centre. Empty site: Al (2.9 Å from the guest)."}}, "hops": [{"from": "B", "to": "B", "in which": "an atom of Al moves 2.69 Å", "top, eV": 0.81}, {"from": "B", "to": "B", "in which": "the guest moves 3.0 Å", "top, eV": 0.92}, {"from": "B", "to": "B", "in which": "an atom of Al moves 2.45 Å", "top, eV": 0.36}]}, "run_times": ["r²SCAN relaxation of the perfect supercell, in our DFT code (128 atoms): 65 s on 16 vCPUs (AMD EPYC).", "r²SCAN single points at the full cutoff, on the fine mesh with a search for lower electronic states, and on the coarse mesh, in our DFT code, 2 runs (127 to 128 atoms): 809 to 1,558 s each on 16 vCPUs (AMD EPYC).", "single points in PBEsol, RPBE, optB86b-vdW, in our DFT code, 2 runs (127 to 128 atoms): 161 to 207 s each on 8 vCPUs (AMD EPYC).", "relaxations of a reference crystal or molecule in each functional, in our DFT code, 10 runs (1 to 8 atoms): 4 to 51 s each on 8 vCPUs (AMD EPYC, Intel Xeon).", "a search for forms and paths with the learned potential PET-OMat-S 1.0, which only proposes structures (127 atoms): 368 s on 8 vCPUs (Intel Xeon).", "a stretch of the search for the lowest path, which is many r²SCAN relaxations and elastic bands, in our DFT code (127 atoms): 78 s on one H100.", "r²SCAN single points at the full cutoff, on the fine mesh with a search for lower electronic states, and on the coarse mesh, in our DFT code, 5 runs (127 to 128 atoms): 34 to 42 s each on one H100.", "single points in PBEsol, RPBE, optB86b-vdW, in our DFT code, 2 runs (127 to 128 atoms): 11 to 25 s each on one H100.", "a search for single sites' forms with the learned potential PET-OMat-S 1.0, which only proposes structures, 2 runs (127 to 128 atoms): 48 to 288 s each on 4 vCPUs (AMD EPYC, Intel Xeon).", "r²SCAN relaxations of one site, in our DFT code, 2 runs (127 to 128 atoms): 117 to 174 s each on 8 vCPUs (AMD EPYC, Intel Xeon 6975P-C)."]}